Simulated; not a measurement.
{"formula": "Rb3Y2ScSe6", "space_group": "C2/m", "property": "relaxed structure and formation energy", "method": {"name": "r²SCAN+rVV10", "program": "dft"}, "notes": ["A learned potential took the relaxation's first steps, and DFT finished it. No distortion of lower symmetry was looked for, except any that an order of spins or orbitals brings, so the crystal may be unstable against one.", "The hull is built from a list of measured and predicted phases of these elements, in the same method. Most of those were relaxed by a learned potential and then loosely by DFT, which in a few left the potential's cell as it was.", "In our tests the cohesive energies of 22 transition metals missed by 0.4 eV per atom on average, and a compound carries its elements' errors in proportion.", "A label such as Rb1 counts that element's sites, in the structure's order.", "The formation energy is relative to bcc Rb, hcp Y (ferromagnetic in r²SCAN+rVV10, unlike the real metal; the moments lower that metal by about 40 meV per Y atom), hcp Sc (ferromagnetic in r²SCAN+rVV10, unlike the real metal; the moments lower that metal by about 40 meV per Sc atom) and trigonal Se.", "Our list of phases has no other structure of this formula, so none was compared.", "The gap in r²SCAN+rVV10 is typically 20 to 30% too narrow, by our tests."], "structure": {"cell": {"a": 7.16, "b": 12.403, "c": 8.234, "beta": 106.86}, "sites": [["Rb", "2a", 0, 0, 0], ["Rb", "4g", 0, 0.3303, 0], ["Y", "4h", 0, 0.1664, 0.5], ["Sc", "2d", 0, 0.5, 0.5], ["Se", "4i", 0.2436, 0, 0.6952], ["Se", "8j", 0.2254, 0.3392, 0.6939]], "relaxed_in": "r²SCAN+rVV10", "before_relaxation": {"source": "a calculated one from the Alexandria database", "space_group": "C2/m", "cell": {"a": 7.239, "b": 12.54, "c": 8.328, "beta": 106.86}, "sites": [["Rb", "2a", 0, 0, 0], ["Rb", "4g", 0, 0.3308, 0], ["Y", "4h", 0, 0.1664, 0.5], ["Sc", "2d", 0, 0.5, 0.5], ["Se", "4i", 0.2431, 0, 0.6932], ["Se", "8j", 0.2249, 0.3392, 0.6923]]}}, "values": {"formation_energy_eV_per_atom": -1.978, "energy_above_hull_meV_per_atom": 6, "cohesive_energy_eV_per_atom": 4.61, "band_gap_eV": 2.06, "gap_is_direct": false, "least_direct_gap_eV": 2.58, "density_g_per_cm3": 4.52, "volume_Å3_per_atom": 29.16, "magnetic_order": "none", "dimensions_of_bonding": 3, "is_polar": false, "nearest_neighbours_Å": {"Sc–Se": 2.76, "Y–Se": 2.87, "Rb–Se": 3.36}, "neighbours": {"Rb1": "6 Se (4 at 3.36 and 2 at 3.45 Å)", "Rb2": "6 Se (2 at 3.37, 2 at 3.38 and 2 at 3.43 Å)", "Y": "6 Se at 2.87 Å [YSe₆ octahedron, angles 83 to 94°]", "Sc": "6 Se (4 at 2.76 and 2 at 2.77 Å) [ScSe₆ octahedron]", "Se1": "1 Sc at 2.77 Å, 2 Y at 2.87 Å and 3 Rb (2 at 3.38 and 1 at 3.45 Å)", "Se2": "1 Sc at 2.76 Å, 2 Y at 2.87 Å and 3 Rb (1 at 3.36, 1 at 3.37 and 1 at 3.43 Å)"}, "lowest_mixture_of_other_formulas": [{"formula": "RbYSe2", "space_group": "R-3m", "share_of_atoms": 0.667, "formation_energy_eV_per_atom": -2.043, "structure_is_by_analogy": true}, {"formula": "RbScSe2", "space_group": "R-3m", "share_of_atoms": 0.333, "formation_energy_eV_per_atom": -1.867, "structure_is_by_analogy": true}], "energy_above_that_mixture_meV_per_atom": 6}, "notes_on_the_results": {"notes": ["Through its 6 Se, Y shares edges with 3 Y and 3 Sc. Through its 6 Se, Sc shares edges with 6 Y. That count leaves out Rb.", "No moments survive from a start with parallel spins.", "The band gap is indirect, from Γ to the zone-boundary point k = (0, 1, 0). The least direct gap lies at a point near k = (0, 0.89, 0). Here k is in the reciprocal axes of the conventional cell."], "on_the_method": {"known_error": "On compounds with a large volume per atom in our tests, it missed measured formation enthalpies by 0.06 eV per atom and volumes by 1.7% on average. Its competing phases and elements may have used any of our builds. Put on one zero, their energies agreed within 0.13 meV per atom in nine of ten, but about one magnetic run in fifty ended in another state."}}, "run_times": {"relaxation_and_ground_state": ["The learned potential PET-MAD, first guess at the structure, which DFT may not use (12 atoms): 18 s on 4 vCPUs (Intel Xeon).", "r²SCAN+rVV10 single point (12 atoms, 24 k-points, spin-polarised): 19 s on 4 vCPUs (Intel Xeon).", "r²SCAN+rVV10 single point (12 atoms, 108 k-points): 10 s on 16 vCPUs (Intel Xeon).", "r²SCAN+rVV10 relaxation (12 atoms, 24 k-points, 5 steps): 8 s on 16 vCPUs (Intel Xeon).", "r²SCAN+rVV10 single point with band energies, 3 runs (12 atoms, 30 k-points): from 7 s (bands at 52 k-points) to 16 s (bands at 77 k-points) on 16 vCPUs (Intel Xeon), summing to 33 s.", "Together these used 16 vCPU-minutes."]}}